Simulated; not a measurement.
{"formula": "MgPd4Ga2", "space_group": "Cc", "property": "electric field gradients and quadrupole couplings", "method": {"name": "r²SCAN", "program": "our DFT code", "known_error": "In our tests on 74 crystals, 83 quadrupole couplings of various elements lay typically 10% from the measured ones, and within 25% four times in five, though small ones can be far off."}, "notes": ["The gradients are for atoms at rest. Vzz is the tensor's principal value of largest size. A coupling is the size of eQVzz/h, for the isotope's tabulated quadrupole moment Q (Stone, IAEA, INDC(NDS)-0833, 2021). A site's number counts its element's sites in the structure's order."], "caution": "Some of these results are doubtful; see the notes after them.", "structure": {"cell": {"a": 7.393, "b": 11.712, "c": 5.593, "beta": 117.84}, "sites": [["Mg", "4a", 0, 0.1161, 0], ["Pd", "4a", 0.042, 0.3124, 0.261], ["Pd", "4a", 0.1211, 0.1133, 0.5932], ["Pd", "4a", 0.2275, 0.4758, 0.044], ["Pd", "4a", 0.3895, 0.1898, 0.1821], ["Ga", "4a", 0.2601, 0.3169, 0.7652], ["Ga", "4a", 0.3725, 0.0131, 0.4751]], "relaxed_in": "r²SCAN", "starting_structure": "a calculated one from the Alexandria database"}, "values": {"sites": {"Mg": {"Vzz_1e21_V_per_m2": -0.86, "asymmetry": 0.41, "isotope": "25Mg", "quadrupole_coupling_size_MHz": 4.13, "highest_NQR_line_MHz": 1.2}, "Pd1": {"Vzz_1e21_V_per_m2": -4.41, "asymmetry": 0.31, "isotope": "105Pd", "quadrupole_coupling_size_MHz": 70.3, "highest_NQR_line_MHz": 20.7}, "Pd2": {"Vzz_1e21_V_per_m2": 3.94, "asymmetry": 0.32, "isotope": "105Pd", "quadrupole_coupling_size_MHz": 62.8, "highest_NQR_line_MHz": 18.5}, "Pd3": {"Vzz_1e21_V_per_m2": -5.45, "asymmetry": 0.31, "isotope": "105Pd", "quadrupole_coupling_size_MHz": 86.9, "highest_NQR_line_MHz": 25.6}, "Pd4": {"Vzz_1e21_V_per_m2": -4.99, "asymmetry": 0.42, "isotope": "105Pd", "quadrupole_coupling_size_MHz": 79.6, "highest_NQR_line_MHz": 23.1}, "Ga1": {"Vzz_1e21_V_per_m2": 3.44, "asymmetry": 0.8, "Vzz_axis": "at 61° to its shortest bond (to Pd)", "isotope": "69Ga", "quadrupole_coupling_size_MHz": 14.2, "highest_NQR_line_MHz": 7.85}, "Ga2": {"Vzz_1e21_V_per_m2": -5.94, "asymmetry": 0.67, "Vzz_axis": "at 46° to its shortest bond (to Pd)", "isotope": "69Ga", "quadrupole_coupling_size_MHz": 24.6, "highest_NQR_line_MHz": 13.2}}}, "ground_state": {"method": "r²SCAN", "program": "our DFT code", "energy_above_hull_meV_per_atom": 76, "magnetic_order": "none"}, "notes_on_the_results": {"notes": ["By Löwdin's projections, Ga1's p orbital along the axis of Vzz holds 0.80 electrons, and the two across it 0.78 each on average; Ga2's p orbital along the axis of Vzz holds 0.88 electrons, and the two across it 0.73 each on average. These counts move charge from anions to cations, so they compare only between sites with like neighbours, and to about 0.03 electron. In our tests an imbalance of under 0.2 electron followed the gradient poorly.", "The gradient at Pd1, Pd2, Pd3 and Pd4 is what is left of large parts that cancel. In our repeats of gradients over 0.3 × 10²¹ V/m² that passed our other checks, our DFT code's and VASP's sizes differed by over a quarter at 3 of 36 sites of Pd and 12 of 55 of Pt.", "At Mg, Pd1, Pd2, Pd3 and Pd4, a coarser mesh of k-points may change the gradient by up to a quarter, or by 0.04 × 10²¹ V/m² where it is small.", "Where the asymmetry is near 1, Vzz's sign and axis say little."]}, "run_times": {"this_property": ["Our DFT code, r²SCAN single point with electric field gradients, 2 runs (14 atoms): 66 s (441 k-points) and 82 s (972 k-points) on 16 vCPUs (Intel Xeon).", "Our DFT code, r²SCAN single point (14 atoms, 441 k-points): 60 s on 16 vCPUs (Intel Xeon).", "Together these used 55 vCPU-minutes."]}}